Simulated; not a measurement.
{"formula": "TaCr2", "space_group": "P6_3/mmc", "property": "dilute substitutional solute", "of": {"solute": "Cu"}, "method": {"name": "r²SCAN supercell, relaxed in a fixed cell and corrected for its strain", "program": "dft", "known_error": "In pure non-magnetic metals, plain r²SCAN missed 22 measured heats of solution by 0.13 eV on average and up to 0.5, 32 changes of volume by 0.6 Å³ and up to 3.8, with transition metals' the worst, and 18 bindings with a vacancy by 0.07 eV and up to 0.2, and all three heats at saturation were 0.3 to 0.7 eV too high; no compound was checked."}, "notes": ["One atom of Cu took the place of one of Cr or Ta in a supercell of 48 atoms that repeats every 9.4 Å, and the atoms were relaxed in the fixed cell. Each of three unlike sites was calculated.", "An element's sites are numbered in the order in which the structure lists them.", "The values leave out spin–orbit coupling.", "The remaining notes are on the crystal's structure and ground state.", "A real form can lie above another if it is made at high pressure or temperature. DFT can also misrank two forms, as r²SCAN puts rutile above anatase, and hcp Co above bcc.", "r²SCAN puts the magnetic metals Cr, Fe and Co too low in energy beside many of their compounds, so one that has been made can seem unstable, most of all where that element is among its competing phases."], "caution": "The crystal's structure or ground state is in some doubt; see the notes after the results.", "structure": {"cell": {"a": 4.868, "c": 7.996}, "sites": [["Ta", "4f", "1/3", "2/3", 0.06], ["Cr", "2a", 0, 0, 0], ["Cr", "6h", 0.8302, 0.6604, 0.25]], "relaxed_in": "r²SCAN", "starting_structure": "a measured one from the Crystallography Open Database"}, "values": {"heat_of_solution_from_its_element_eV": null, "heat_of_solution_at_saturation_eV": null, "change_of_volume_Å3_per_solute_atom": null}, "ground_state": {"method": "r²SCAN", "program": "dft", "energy_above_hull_meV_per_atom": 72, "magnetic_order": "none"}, "notes_on_the_results": {"notes": ["With the Cu on Cr2, a check fails. It changes the moments of atoms over 5.4 Å away by up to 0.3 μB, so the supercell has left the crystal's magnetic state. So the numbers below are only as calculated, and none counts as a value.", "Its heat of solution on Cr1 is 0.26 eV, counted from fcc Cu (space group Fm-3m). By these energies the host lies above a mixture of other phases, and so can't grow in equilibrium. The conditions that those would set stand in for its growth, with a chemical potential, counted from the element at 0 K, of 0.00 eV for Cr. The heat would be 0.65 eV on Cr2 and 1.83 eV on Ta. None of the compounds of Cu that were calculated would form first in that growth, so the heat at saturation is the same. The higher the heat at saturation, the less dissolves. The host lies 69 meV per atom above its competing phases of other formulas, and is taken as level with them for the chemical potentials, which is a convention: setting them by the host and some of those phases could move a heat by many times that much.", "With the Cu on Cr1, relaxing moves the nearest atoms: 6 Cr by 0.02 Å outwards; 6 Ta by 0.01 Å inwards. The Cu stays on the site, and as nearest neighbours has 6 Cr at 2.48 Å and 6 Ta at 2.85 Å. By the cell's stress and the host's bulk modulus, each atom of Cu would shrink the crystal by 0.9 Å³, or 7% of a mean atom's volume. The Cu has next to no moment.", "On Ta the Cu would change the volume by −5.0 Å³, and has 12 Cr at 2.82 to 2.87 Å and 4 Ta at 2.93 Å.", "No site between the atoms was calculated. Each cell was relaxed again after the Cu had been pushed 0.3 Å off its place, so that no symmetry could hold it. That gained no more than 0.02 eV. A lower form may still have been missed. Zero-point motion and the entropy of vibrations are left out.", "The remaining notes are on the crystal's structure and ground state.", "Another structure of this formula, one from the Materials Project in space group Fd-3m, lies 12 meV per atom below the crystal."]}, "run_times": {"this_property": ["Choice of a supercell: 2 s on 16 vCPUs (Intel Xeon).", "r²SCAN single point, 3 runs (12 atoms, 864 k-points): 55 to 67 s each on 4 vCPUs (Intel Xeon), summing to 3.0 min.", "r²SCAN single point, 6 runs (48 atoms): from 1.9 min (3×3×3 k-mesh, spin-polarised) to 12 min (6×6×6 k-mesh, spin-polarised) on 16 vCPUs (Intel Xeon), summing to 25 min.", "r²SCAN relaxation in a fixed cell, 10 runs (48 atoms, 3×3×3 k-mesh): from 22 s (4 steps) to 6.7 min (spin-polarised, 8 steps) on 16 vCPUs, summing to 17 min.", "Together these used 11 vCPU-hours.", "Its runs, timed or not, include those on the perfect crystal, but not any shared ones behind its elements' energies and its competing phases."]}}